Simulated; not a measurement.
{"formula": "Cs2W3O9(TeO3)", "space_group": "P6_3", "property": "orbital make-up of the electronic states", "method": {"name": "r²SCAN, with Löwdin's projections of the states", "program": "our DFT code", "known_error": "In our tests on 61 crystals, our DFT code and VASP agreed within 0.05 eV on a centre and 1 point on a share nine times in ten, but another choice of orbitals often changes a share by 10 to 60% of itself, and typically moves a centre by 0.1 eV, or by 0.3 for an early metal's d and 0.7 for a metal's p."}, "notes": ["Our DFT code projects the states on free atoms' orbitals, made orthogonal by Löwdin's method, and our own script averages over energy, so counts and shares are approximate.", "A shell's centre is the mean energy of the middle 80% of its filled states, over all its element's atoms, and its marks are the means around their 10% and 90% points. Its count includes its share of the bonds, so a formally empty shell has one too.", "What a shell has below the lowest energy that is counted, as in the 2s bands of N, O and F, is left out, so its count can be short.", "Energies are from the valence-band top, and states are counted down to −12 eV, or −17 for Cs 5p and Te 5s. A shell may have gaps between its marks, so its centre is a mean and needn't be a level. Weight in a distant band can pull a mark far out, and the centre too.", "The shares of the highest filled and the lowest empty state are means over any states that are degenerate with them. Those within 0.3 eV can differ, since a flatter band nearby can outweigh that state.", "The rest of the states lies in shells that aren't named, such as most elements' outer s, or in no orbital, as between the atoms. Most metals' empty p shells aren't projected on, so their neighbours' counts and shares take in part of that weight.", "The empty d shell of Cs isn't projected on, so the other atoms' shares take in part of that weight.", "These states are calculated without spin–orbit coupling, which would split Cs 5p, Te 5p and W 5d.", "The remaining notes are on the crystal's structure and ground state.", "In a wide-gap oxide of Ti, V, Nb, Ta, Mo or W, the gap in r²SCAN is typically 0 to 15% below the measured edge of absorption, by our tests.", "With spin–orbit coupling a gap in r²SCAN is usually too narrow, so it needn't be nearer the real one than the gap without."], "caution": "The crystal's structure or ground state is in some doubt; see the notes after the results.", "values": {"filled_shells": {"Cs 5p": {"electrons_per_atom": 6.0, "centre_eV": -6.03, "lower_mark_eV": -6.4, "upper_mark_eV": -4.8}, "W 5d": {"electrons_per_atom": 3.1, "centre_eV": -4.18, "lower_mark_eV": -6.2, "upper_mark_eV": -2.3}, "Te 5s": {"electrons_per_atom": 1.3, "centre_eV": -7.37, "lower_mark_eV": -9.2, "upper_mark_eV": -0.3}, "Te 5p": {"electrons_per_atom": 1.9, "centre_eV": -3.56, "lower_mark_eV": -5.4, "upper_mark_eV": -0.8}, "O 2p": {"electrons_per_atom": 4.9, "centre_eV": -2.41, "lower_mark_eV": -5.4, "upper_mark_eV": -0.6}}, "shares_within_0.3_eV_of_the_valence_band_top_percent": {"O 2p": 77, "Te 5s": 9, "Te 5p": 8, "W 5d": 2, "the rest": 3}, "shares_within_0.3_eV_of_the_conduction_band_bottom_percent": {"W 5d": 70, "O 2p": 26, "the rest": 4}, "shares_of_the_highest_filled_state_percent": {"O 2p": 79, "Te 5s": 9, "Te 5p": 8, "W 5d": 2, "the rest": 3}, "shares_of_the_lowest_empty_state_percent": {"W 5d": 71, "O 2p": 24, "the rest": 5}}, "structure": {"cell": {"a": 7.339, "c": 12.552}, "sites": [["Cs", "2b", "1/3", "2/3", 0], ["Cs", "2b", "1/3", "2/3", 0.3611], ["W", "6c", 0.147, 0.3382, 0.6664], ["Te", "2a", 0, 0, 0.431], ["O", "6c", 0.09, 0.5482, 0.6299], ["O", "6c", 0.1218, 0.2479, 0.1748], ["O", "6c", 0.1269, 0.8658, 0.5026], ["O", "6c", 0.1935, 0.3867, 0.8025]], "relaxed_in": "r²SCAN", "starting_structure": "a measured one from the Crystallography Open Database"}, "ground_state": {"method": "r²SCAN", "program": "our DFT code", "energy_above_hull_meV_per_atom": 0, "magnetic_order": "none"}, "notes_on_the_results": {"notes": ["The highest energy at which Cs 5p holds most of the states is −5.77 eV, with no empty range between that and the next filled states.", "The remaining notes are on the crystal's structure and ground state.", "The ground state's band edges weren't searched for again with spin–orbit coupling, so its gap with that may be too wide."]}, "run_times": {"this_property": ["Our DFT code, r²SCAN single point with density of states (36 atoms, 48 k-points, 405-point k-mesh for the density of states): 1.7 min on 16 vCPUs (AMD EPYC)."]}}